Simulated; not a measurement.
{"formula": "La2Ti3O9", "space_group": "P-1", "property": "relaxed structure and formation energy", "method": {"name": "r²SCAN", "program": "dft", "known_error": "On oxides and halides in our tests, it missed measured formation enthalpies by 0.07 eV per atom and volumes by 1% on average. Its competing phases and elements may have used any of our builds. Put on one zero, their energies agreed within 0.13 meV per atom in nine of ten, but about one magnetic run in fifty ended in another state."}, "notes": ["The hull is built from a list of measured and predicted phases of these elements, in the same method. Most of those were relaxed by a learned potential and then loosely by DFT, which in a few left the potential's cell as it was.", "In our tests the cohesive energies of 22 transition metals missed by 0.4 eV per atom on average, and a compound carries its elements' errors in proportion.", "A label such as La1 counts that element's sites, in the structure's order.", "The formation energy is relative to double hcp La, ω-Ti (lower in r²SCAN than its usual form) and O₂ molecules.", "In a wide-gap oxide of Ti, V, Nb, Ta, Mo or W, the gap in r²SCAN is typically 0 to 15% below the measured edge of absorption, by our tests."], "structure": {"cell": {"a": 5.839, "b": 7.977, "c": 8.858, "alpha": 108.43, "beta": 107.52, "gamma": 90.92}, "sites": [["La", "2i", 0.1206, 0.1924, 0.2147], ["La", "2i", 0.1937, 0.8171, 0.4193], ["Ti", "2i", 0.2378, 0.5218, 0.0058], ["Ti", "2i", 0.343, 0.4946, 0.6566], ["Ti", "2i", 0.424, 0.078, 0.8505], ["O", "2i", 0.005, 0.6703, 0.0555], ["O", "2i", 0.1191, 0.0055, 0.6908], ["O", "2i", 0.1572, 0.5655, 0.7953], ["O", "2i", 0.1448, 0.3072, 0.4988], ["O", "2i", 0.286, 0.9958, 0.0018], ["O", "2i", 0.3457, 0.5408, 0.2395], ["O", "2i", 0.4222, 0.6771, 0.6017], ["O", "2i", 0.4217, 0.9757, 0.3115], ["O", "2i", 0.4449, 0.3241, 0.9324]], "relaxed_in": "r²SCAN", "before_relaxation": {"source": "a calculated one from the Materials Project", "space_group": "P-1", "cell": {"a": 5.914, "b": 7.92, "c": 9.012, "alpha": 108.4, "beta": 108.24, "gamma": 91.23}, "sites": [["La", "2i", 0.1288, 0.1927, 0.2149], ["La", "2i", 0.1932, 0.8192, 0.4202], ["Ti", "2i", 0.2334, 0.5136, 0.0016], ["Ti", "2i", 0.3389, 0.4839, 0.6609], ["Ti", "2i", 0.4263, 0.0757, 0.8511], ["O", "2i", 0.0101, 0.6753, 0.0453], ["O", "2i", 0.1184, 0.0114, 0.6943], ["O", "2i", 0.1215, 0.5214, 0.7754], ["O", "2i", 0.1841, 0.281, 0.4966], ["O", "2i", 0.2837, 0.9968, 0.0016], ["O", "2i", 0.3433, 0.5387, 0.237], ["O", "2i", 0.3878, 0.6787, 0.6097], ["O", "2i", 0.4209, 0.975, 0.3098], ["O", "2i", 0.4598, 0.3246, 0.9487]]}}, "values": {"formation_energy_eV_per_atom": -3.53, "energy_above_hull_meV_per_atom": 46, "cohesive_energy_eV_per_atom": 6.92, "band_gap_eV": 3.07, "gap_is_direct": false, "least_direct_gap_eV": 3.08, "density_g_per_cm3": 5.07, "volume_Å3_per_atom": 13.23, "magnetic_order": "none", "dimensions_of_bonding": 3, "is_polar": false, "nearest_neighbours_Å": {"Ti–O": 1.77, "La–O": 2.35}, "neighbours": {"La1": "9 O at 2.35 to 2.97 Å", "La2": "8 O at 2.35 to 2.90 Å [1 more O at 3.30 Å]", "Ti1": "6 O at 1.88 to 2.06 Å [TiO₆ octahedron, angles 81 to 109°]", "Ti2": "4 O (1 at 1.77, 1 at 1.78 and 2 at 1.84 Å) [TiO₄ tetrahedron, angles 97 to 120°]", "Ti3": "5 O at 1.85 to 2.03 Å [TiO₅ square pyramid]", "O1": "2 Ti at 1.88 and 1.90 Å (94° apart) and 2 La at 2.84 and 2.90 Å", "O2 and O8": "1 Ti at 1.85 to 1.86 Å and 3 La at 2.40 to 2.76 Å", "O3": "2 Ti at 1.84 and 1.93 Å (121° apart) and 1 La at 2.55 Å", "O4": "1 Ti at 1.78 Å and 2 La at 2.35 and 2.58 Å", "O5": "2 Ti at 2.02 and 2.03 Å (103° apart) and 2 La at 2.50 and 2.63 Å", "O6": "2 Ti at 1.84 and 1.93 Å (121° apart) and 2 La at 2.62 and 2.97 Å", "O7": "1 Ti at 1.77 Å and 2 La at 2.35 and 2.66 Å", "O9": "3 Ti (1 at 1.85, 1 at 2.03 and 1 at 2.06 Å)"}, "shortest_distances_of_other_pairs_Å": {"Ti–Ti": 2.76, "La–Ti": 3.52, "La–La": 3.89}, "lowest_mixture_of_other_formulas": [{"formula": "La2Ti4O11", "space_group": "C2/c", "share_of_atoms": 0.607, "formation_energy_eV_per_atom": -3.536, "structure_is_by_analogy": true}, {"formula": "La2Ti2O7", "space_group": "P2_1", "share_of_atoms": 0.393, "formation_energy_eV_per_atom": -3.639, "structure_is_from": "the Materials Project"}], "energy_above_that_mixture_meV_per_atom": 46}, "notes_on_the_results": {"notes": ["DFT reaches this structure both by itself and after a learned potential has taken the relaxation's first steps. No distortion of lower symmetry was looked for, except any that an order of spins or orbitals brings, so the crystal may be unstable against one.", "Through its 9 O, La1 shares edges with 4 La and 5 Ti, and corners with 2 La and 4 Ti. Through its 8 O, La2 shares edges with 5 La and 2 Ti, and corners with 2 La and 6 Ti. Through its 6 O, Ti1 shares edges with 3 La and 2 Ti, and corners with 1 La and 4 Ti (Ti–O–Ti 121 to 140°). Through its 4 O, Ti2 shares an edge with 1 La, and corners with 5 La and 2 Ti (Ti–O–Ti 121°). Through its 5 O, Ti3 shares edges with 3 La and 1 Ti, and corners with 4 La and 2 Ti (Ti–O–Ti 121 to 140°).", "Another structure of this formula, one from the Materials Project in space group C2, lies 16 meV per atom below the crystal. That structure has a formation energy of −3.546 eV per atom and 12.5 Å³ per atom, and is listed with 28 atoms in its primitive cell. On its own mesh of k-points, that structure's gap is 2.5 eV in r²SCAN.", "No moments survive from a start with parallel spins.", "The band gap is indirect, from the zone-boundary point k = (0, 0, 0.5) to the zone-boundary point k = (0, 0.5, −0.5). The least direct gap lies at the zone-boundary point k = (0, 0.5, −0.5). Here k is in the reciprocal axes of the conventional cell."]}, "run_times": {"relaxation_and_ground_state": ["The learned potential PET-MAD, first guess at the structure, which DFT may not use (28 atoms): 17 s on 4 vCPUs (Intel Xeon).", "r²SCAN single point, 3 runs (28 atoms): from 14 s (36 k-points, spin-polarised) to 24 s (112 k-points) on 16 vCPUs (AMD EPYC), summing to 55 s.", "r²SCAN relaxation, 2 runs (28 atoms, 7 steps): 16 s (16 k-points) and 22 s (36 k-points) on 16 vCPUs (AMD EPYC).", "r²SCAN single point with band energies, 3 runs (28 atoms, 36 k-points): from 9 s (bands at 15 k-points) to 45 s (bands at 144 k-points) on 16 vCPUs, summing to 66 s.", "Together these used 44 vCPU-minutes."]}}